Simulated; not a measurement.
{"formula": "Sc2Co2Ni15", "space_group": "R-3m", "property": "magnetocrystalline anisotropy and orbital moments", "method": {"name": "r²SCAN with spin–orbit coupling, in the projected form, by second variation, summed by tetrahedra, without the spins' canting", "program": "dft", "known_error": "On 20 ferromagnetic metals in our tests, given their measured structures and orders, it had the measured easy direction for 16 and the anisotropy constant within a factor of two for 10, but another order can reverse its sign. r²SCAN has no unique form for spins that can tilt. On 60 random magnets with small cells, in the DFT code but with smearing, older PAW data and coarser k-meshes, the spin–orbit part in its multicollinear form, which we trust less, differed from the projected form's by a median of 21%, and had the other sign for 6."}, "notes": ["The anisotropy is for 0 K, and includes the dipolar energy. We haven't tested the orbital moments against measurements.", "An element's sites are numbered as they come in the structure.", "The remaining notes are on the crystal's structure and ground state.", "r²SCAN puts the magnetic metals Cr, Fe and Co too low in energy beside many of their compounds, so one that has been made can seem unstable, most of all where that element is among its competing phases.", "r²SCAN can give a metal moments that are too large, or that the real one lacks, and can choose the wrong order."], "caution": "Some of these results are doubtful; see the notes after them.", "structure": {"cell": {"a": 8.089, "c": 11.891}, "sites": [["Sc", "6c", 0, 0, 0.3389], ["Co", "6c", 0, 0, 0.0969], ["Ni", "9d", 0.5, 0, 0.5], ["Ni", "18f", 0.3023, 0, 0], ["Ni", "18h", 0.1657, 0.8343, 0.4886]], "relaxed_in": "r²SCAN", "starting_structure": "a calculated one from the Alexandria database"}, "values": {"anisotropy_constant_MJ_per_m3": -0.032, "anisotropy_energy_meV_per_magnetic_atom": -0.0026, "easy_plane_at_right_angles_to": "c", "direction_is_clear_of_the_k_point_error": false, "spin_magnetisation_T": 0.59, "orbital_moments_μB": {"spins along c": {"Sc": -0.007, "Co": 0.079, "Ni1": 0.041, "Ni2": 0.041, "Ni3": 0.035}, "spins along a": {"Sc": -0.007, "Co": 0.079, "Ni1": 0.036, "Ni2": 0.043, "Ni3": 0.038}}}, "ground_state": {"method": "r²SCAN", "program": "dft", "energy_above_hull_meV_per_atom": 46, "magnetic_order": "ferromagnetic"}, "notes_on_the_results": {"notes": ["Spin–orbit coupling is added to the collinear state by second variation. In r²SCAN the spin moments within atomic spheres are Sc −0.17, Co 1.98, Ni1 0.64, Ni2 0.60, Ni3 0.60 μB. The magnetic atoms are taken to be those of Co, Ni1, Ni2 and Ni3.", "The spins come out lying in the plane at right angles to c. Along c they cost 0.0026 meV per magnetic atom more, so K = −0.0319 MJ/m³, to within about 0.0289 from the k-points and how they are summed. K is too near its error, so which direction is easier isn't settled.", "In meV per magnetic atom, the energy along a less that along c is made of −0.0047 from spin–orbit coupling in second variation with smearing, +0.0015 from removing the smearing and +0.0006 from the dipolar fields between the atoms (without a sample's shape). Half the change in each element's spin–orbit energy is Sc +0.0004, Co −0.0164, Ni +0.0119. That splits what two elements cause together equally between them, and would add up to the first part if second order were exact.", "Orbital moments are means over a site's atoms, projected on orthogonalised (Löwdin) atomic orbitals, in second variation, and positive where parallel to the atom's spin.", "The anisotropy field 2|K|/M would be 0.136 T, but no field, magnetic hardness or energy product is given as a value, since K's sign isn't settled.", "The elements' parts nearly cancel, so second variation may be far off a self-consistent result.", "The dipolar part is summed over the spin density of the run without spin–orbit coupling. It leaves out each atom's field on itself, taking an atom to be all the points that lie nearest to it. With touching spheres as the atoms, it would be +0.0007 meV per magnetic atom, in place of +0.0006.", "In its projected form, r²SCAN sees the spin density only along the direction that is being tested, so a tilt of the spins away from that direction has no exchange field. Symmetry lets the spins cant when they lie along some of these directions. The projected form leaves out the energy of that canting, which can exceed the whole anisotropy, and reverse its sign.", "The finest k-mesh has 1,400 points. The directions' energies are summed on it by tetrahedra, which have no smearing but converge more slowly with the k-mesh. The density, the spin and orbital moments and the elements' shares have a Gaussian smearing of 0.1 eV. The PAW data and the cutoff, of 561 eV, are the defaults of the DFT code."]}, "run_times": {"this_property": ["r²SCAN single point (19 atoms, 175 k-points, spin-polarised): 54 s on 8 vCPUs (Intel Xeon).", "NumPy and SciPy, dipolar sum over the spin density: 13 s on 8 vCPUs (Intel Xeon).", "r²SCAN single point with force-theorem magnetic anisotropy, continued from the converged state (19 atoms, 175 k-points, 1,400-point k-mesh for the non-self-consistent bands, spin-polarised): 10 min on 8 vCPUs (Intel Xeon).", "Together these used 93 vCPU-minutes."]}}